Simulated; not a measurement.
{"formula": "YAlO3", "space_group": "P6_3/mmc", "property": "an insulator's quasiparticle gap, as photoemission measures it", "method": {"name": "G₀W₀, starting from the crystal as relaxed in r²SCAN", "program": "dft", "settings": {"start": "HSE06"}, "as_run": ["G₀W₀ from HSE06, by the DFT code, on the structure that r²SCAN relaxed in the DFT code, with the screening's full dependence on frequency and without spin–orbit coupling or phonons."], "by_quantity": ["band gap, least direct gap: G₀W₀ from HSE06"], "in_general": "One step of many-body perturbation theory corrects a starting functional's band edges for screened exchange and correlation. Excitons, phonons and spin–orbit coupling, which usually lower absorption edges, are left out. Started from r²SCAN it averaged 0.1 eV above 24 simple solids' measured gaps, and started from HSE06 0.3, scattering by 0.2. From r²SCAN, shallow filled d levels left gaps too narrow, by 1.4 eV in CuCl and 0.5 in ZnO, probably partly because our basis is incomplete. The DFT code calculates the quasiparticle levels. Our own scripts extrapolate them in plane waves and k-points, interpolate the corrections onto the crystal's denser bands, and for heavy atoms may estimate spin–orbit coupling from its effect in r²SCAN.", "caveats": ["This hexagonal YAlO₃ follows an early report. A later study finds that compound to hold carbonate."]}, "notes": ["G₀W₀ from HSE06, by the DFT code, on the structure that r²SCAN relaxed in the DFT code, with the screening's full dependence on frequency and without spin–orbit coupling or phonons."], "caution": "Some of these results are doubtful; see the notes after them.", "values": {"band_gap_by_G₀W₀_from_HSE06_in_eV": 6.67, "least_direct_gap_by_G₀W₀_from_HSE06_in_eV": 7.06, "excess_of_the_least_direct_gap_over_the_band_gap_by_G₀W₀_from_HSE06_in_eV": 0.39}, "structure": {"cell": {"a": 3.456, "c": 11.365}, "sites": [["Y", "2a", 0, 0, 0], ["Al", "2c", "1/3", "2/3", 0.25], ["O", "2b", 0, 0, 0.25], ["O", "4f", "1/3", "2/3", 0.0916]], "relaxed_in": "r²SCAN", "starting_structure": "a calculated one from the Materials Project"}, "notes_on_the_results": {"notes": ["Band gap by G₀W₀: 6.67 eV, indirect, from K to Γ. The least direct gap is 7.06 eV, at Γ.", "In HSE06, G₀W₀'s two edge states lie 5.35 eV apart. With bare exact exchange in place of HSE06's exchange and correlation they would lie 13.8 eV apart, so screening takes back 7.1 eV. The quasiparticles' weights Z are 0.81 at the top and 0.86 at the bottom.", "Convergence: 98 k-points, with the screening and the empty bands cut off at 100 eV, give an unconverged 6.06 eV. Extrapolating the mesh, from 54 and 98 points, changes that by 0.00 eV. Extrapolating the basis, by runs with harder PAW files and cutoffs of up to 260 eV on a coarser mesh, and by a remainder that is fitted to higher cutoffs in small cells, changes it by +0.62 eV. An edge lies between the mesh's points, where the correction is interpolated. The numerical error is about ±0.10 eV, mostly from the basis.", "Spin–orbit coupling changes r²SCAN's gap by under 0.02 eV."], "on_the_method": {"caveats": ["An edge lies between the mesh's points, where the correction is interpolated. The numerical error is about ±0.10 eV, mostly from the basis."], "uncertainty_of_the_calculation": {"band gap": "0.1 eV"}}}, "run_times": {"this_calculation": ["G₀W₀@HSE06 quasiparticle energies with their ground state, 2 runs (10 atoms, 299 bands, 100 eV screening cutoff): 24 s (9 k-points) and 37 s (54 k-points) on 4 vCPUs.", "G₀W₀@HSE06 quasiparticle energies with their ground state, 4 runs (10 atoms): from 24 s (9 k-points, 327 bands, 105 eV screening cutoff) to 76 s (9 k-points, 1,159 bands, 260 eV screening cutoff) on 16 vCPUs (Intel Xeon), summing to 3.3 min.", "r²SCAN single point with band energies (10 atoms, 98 k-points, bands at 24 k-points): 5 s on 4 vCPUs (AMD EPYC).", "r²SCAN+SOC single point with band energies (10 atoms, 98 k-points, with a search for the band edges over many further k-points): 6 s on 16 vCPUs (AMD EPYC).", "Together these used 59 vCPU-minutes."]}}